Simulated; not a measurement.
{"material": "amorphous Sb₄₆Se₅₄", "family": "selector and phase-change alloys", "design": {"base": "Se", "second": "Sb", "second_percent": 46, "third": null, "third_percent": 0, "fourth": null, "fourth_percent": 0}, "nominal_atomic_percent": {"Sb": 46.0, "Se": 54.0}, "method": "One cell of this glass, which learned potentials quenched from the melt and DFT then relaxed. One cell's values scatter about the glass's. The melts were cooled under a load, which was chosen to bring six trial glasses near their measured densities. So fast a quench leaves more disorder than a real glass has, and the composition may really crystallise or unmix. VASP then calculated the cells in r²SCAN+rVV10 at one k-point, without spin. A cell counts as relaxed if no force is over 0.15 eV/Å. A learned potential proposes how the ions follow a strain or a field, and directions in which it slides are pinned. That can leave one cell's modulus a fifth too high. The moduli are Voigt's averages, an upper bound. Neighbours are counted within 0.4 Å of the sum of their covalent radii but not across four-membered rings, and their means are over the atoms. The mean bond length averages each kind of bond's median. The formation energy is from the elements' crystals and molecules, whose runs had their own cutoff and k-meshes, with no correction. The electrons' responses are plain r²SCAN's. The spectrum is of independent electrons on a finer mesh, with the empty bands raised by HSE06's shift. Tauc's line is fitted where α is 100,000 to 400,000 per cm. The index is at 1550 nm, from that spectrum alone. The index leaves out the defects' absorption, below the Tauc gap or under 0.25 eV in r²SCAN. A nearly gapless cell's index can be a fifth from the others'.", "check_against_measurements": {"summary": "Against measurements on chalcogenide films and glasses, this method's mean error, and its root-mean-square error in a change, were: density 3% low and 4% (32 cases, and 1 with no value); Young's modulus 14% low and 20% (32 cases); index 7% high and 11% (18 cases); dielectric constant κ 4% high and 24% (8 cases, and 2 with no value); Tauc gap 22% low and 29% (27 cases). Over amorphous materials of all sorts, they were 1% high and 2% for 50 bond lengths, and 1% high and 13% for 53 coordination numbers. Between like materials the Tauc gap did no better than predicting no change. There were too few cases to judge dielectric constant κ. No formation energy or thermal conductivity was compared.", "properties": {"density": {"bar": "met", "least_change_taken_as_resolved": "10%"}, "Young's modulus": {"bar": "missed, with an error in a change of 20%, against a bar of 13% and 44% for predicting no change", "least_change_taken_as_resolved": "22%"}, "refractive index": {"bar": "missed, with an error in a change of 11%, against a bar of 3.5% and 22% for predicting no change", "least_change_taken_as_resolved": "13%"}, "mean bond length": {"bar": "missed, with an error in a change of 2.7% among films, against a bar of 2% and 22% for predicting no change", "least_change_taken_as_resolved": "4%"}, "mean coordination number": {"bar": "missed, with an error in a change of 13% (15% among films), against a bar of 10% and 69% for predicting no change", "least_change_taken_as_resolved": "17%"}}, "failed": {"Tauc gap, between like materials": "an error in a change of 29%, against a bar of 9% and 24% for predicting no change"}}, "atoms_in_the_cell": {"Sb": 46, "Se": 54}, "density_g_per_cm3": 5.329, "youngs_modulus_gpa": 16.839, "mean_coordination": 2.6, "mean_bond_length_angstrom": 2.671, "formation_energy_ev_per_atom": -0.163, "bulk_modulus_gpa": 16.631, "shear_modulus_gpa": 6.324, "failures": [], "structure_from_the_learned_potential": {"cubic_cell_side_angstrom": 14.368, "positions_angstrom": {"Sb": [[12.006, 5.675, 8.992], [10.146, 13.754, 1.154], [11.316, 8.607, 11.536], [6.608, 6.513, 14.006], [10.496, 4.555, 12.366], [13.38, 10.862, 1.061], [3.799, 4.757, 11.191], [5.32, 14.134, 0.495], [13.057, 6.121, 14.002], [12.701, 0.343, 12.379], [3.293, 5.289, 7.348], [3.116, 10.672, 0.74], [8.719, 0.098, 6.007], [2.731, 4.279, 0.66], [9.377, 4.891, 2.121], [1.732, 0.933, 13.748], [3.15, 13.997, 4.19], [4.345, 11.435, 10.768], [12.806, 2.542, 1.411], [12.051, 3.126, 10.319], [11.048, 3.228, 5.7], [6.017, 9.206, 8.234], [4.689, 6.145, 3.535], [13.859, 0.012, 3.831], [2.936, 10.06, 8.679], [11.611, 12.3, 9.603], [6.528, 10.331, 13.332], [0.04, 12.64, 8.685], [7.745, 2.272, 13.908], [5.885, 1.501, 10.568], [7.397, 6.972, 5.002], [1.48, 10.357, 4.306], [13.767, 8.912, 7.724], [1.07, 4.27, 10.317], [7.522, 14.219, 12.294], [7.125, 4.392, 6.252], [9.377, 2.503, 9.405], [13.757, 6.615, 4.77], [9.542, 9.809, 1.599], [5.106, 13.533, 7.513], [0.965, 7.502, 1.205], [1.307, 2.851, 6.084], [8.599, 8.371, 7.206], [5.874, 12.966, 4.207], [8.521, 10.532, 5.308], [6.097, 7.482, 10.56]], "Se": [[11.403, 9.714, 9.118], [6.227, 8.7, 1.005], [9.941, 6.67, 10.384], [3.939, 1.141, 6.154], [2.823, 12.047, 7.048], [8.968, 11.391, 13.976], [14.054, 0.775, 6.275], [3.232, 13.222, 13.403], [10.044, 4.959, 7.352], [10.338, 2.417, 14.061], [2.149, 5.165, 3.041], [5.043, 4.187, 8.951], [2.835, 6.626, 13.941], [0.806, 10.703, 10.195], [8.635, 3.014, 4.609], [4.28, 8.855, 11.776], [12.373, 12.132, 12.095], [1.982, 6.529, 9.273], [3.981, 14.255, 9.744], [5.938, 4.811, 1.529], [13.57, 11.264, 6.595], [11.384, 0.914, 3.24], [1.359, 7.964, 5.84], [4.987, 3.895, 4.795], [1.619, 12.216, 2.125], [6.649, 11.479, 9.607], [12.015, 4.847, 2.47], [0.74, 0.731, 11.366], [13.823, 4.712, 6.606], [13.861, 14.149, 0.305], [7.984, 8.782, 11.858], [3.119, 8.971, 2.771], [4.681, 7.262, 6.491], [11.716, 8.868, 0.486], [10.717, 11.849, 2.847], [9.713, 6.865, 3.779], [9.593, 0.266, 10.789], [10.773, 1.108, 7.369], [0.251, 3.933, 13.908], [7.988, 3.91, 11.654], [9.203, 6.558, 0.05], [9.052, 12.164, 7.224], [7.989, 0.487, 1.936], [1.649, 2.402, 8.618], [0.803, 9.573, 13.892], [4.127, 1.214, 2.28], [0.551, 2.229, 2.974], [13.624, 9.491, 3.247], [13.55, 7.228, 11.58], [11.965, 7.948, 6.089], [4.403, 2.462, 12.519], [5.887, 10.598, 5.216], [7.082, 1.17, 7.701], [5.604, 11.905, 1.807]]}}, "structure_relaxed_by_dft": {"cubic_cell_side_angstrom": 14.54, "positions_angstrom": {"Sb": [[12.146, 5.681, 9.137], [9.986, 13.576, 0.629], [11.418, 8.542, 11.742], [6.765, 6.537, 14.187], [10.561, 4.572, 12.55], [13.486, 10.975, 1.146], [3.83, 4.853, 11.298], [5.254, 14.335, 0.412], [13.268, 6.085, 14.213], [12.8, 0.206, 12.639], [3.449, 5.529, 7.434], [3.027, 10.728, 0.754], [8.88, 0.038, 6.198], [2.721, 4.33, 0.64], [9.534, 5.037, 2.254], [1.673, 0.941, 13.832], [3.23, 14.069, 4.186], [4.309, 11.66, 10.808], [12.8, 2.505, 1.611], [12.137, 3.132, 10.493], [11.221, 3.271, 5.793], [6.137, 9.51, 8.372], [4.775, 6.177, 3.494], [13.931, 0.086, 4.036], [2.991, 10.268, 8.617], [11.822, 12.304, 9.898], [6.433, 10.313, 13.349], [0.025, 12.774, 8.847], [7.79, 2.288, 14.066], [5.916, 1.549, 10.603], [7.452, 7.122, 5.059], [1.469, 10.538, 4.306], [14.034, 9.007, 7.816], [1.133, 4.453, 10.273], [7.582, 14.455, 12.334], [7.286, 4.522, 6.326], [9.472, 2.536, 9.512], [13.951, 6.669, 4.898], [9.637, 9.845, 1.571], [5.189, 13.689, 7.537], [0.886, 7.515, 1.231], [1.304, 2.912, 6.14], [8.657, 8.536, 7.288], [6.024, 13.166, 3.995], [8.795, 10.742, 5.434], [6.077, 7.63, 10.596]], "Se": [[11.608, 9.744, 9.396], [6.207, 8.754, 0.922], [10.053, 6.71, 10.439], [4.128, 1.088, 6.086], [2.795, 12.355, 7.119], [9.086, 11.317, 13.97], [14.273, 0.847, 6.484], [3.177, 13.385, 13.528], [10.191, 5.005, 7.471], [10.39, 2.477, 14.279], [2.258, 5.134, 3.075], [5.22, 4.464, 9.092], [2.775, 6.694, 14.135], [0.911, 10.826, 10.277], [8.809, 3.108, 4.698], [4.301, 9.062, 11.899], [12.626, 12.151, 12.384], [2.155, 6.755, 9.399], [4.054, 14.432, 9.765], [6.117, 4.86, 1.614], [13.683, 11.366, 6.784], [11.506, 0.972, 3.433], [1.373, 8.087, 5.873], [5.129, 4.008, 4.901], [1.553, 12.341, 2.117], [6.775, 11.616, 10.034], [12.16, 4.914, 2.6], [0.592, 0.7, 11.485], [14.109, 4.809, 6.805], [14.031, 14.376, 0.371], [7.996, 8.71, 12.034], [3.17, 9.148, 2.848], [4.844, 7.521, 6.596], [11.861, 8.908, 0.609], [10.755, 12.046, 2.617], [9.85, 7.005, 3.937], [9.684, 0.27, 10.882], [10.904, 1.164, 7.518], [0.266, 3.923, 14.126], [8.08, 4.008, 11.847], [9.337, 6.714, 0.135], [9.241, 12.322, 7.45], [8.104, 0.355, 1.724], [2.01, 2.634, 8.656], [0.717, 9.593, 14.145], [4.032, 1.161, 2.258], [0.487, 2.236, 3.066], [13.736, 9.667, 3.366], [13.655, 7.17, 11.735], [12.167, 8.001, 6.261], [4.412, 2.504, 12.527], [6.174, 10.849, 5.135], [7.216, 1.122, 7.821], [5.609, 12.071, 1.65]]}}, "run_times": ["melt and quench on a learned NEP in LAMMPS, and an anneal on PET-MAD-S 1.6, 6 runs (100 atoms): 689 to 873 s each on 4 vCPUs (Intel Xeon).", "r²SCAN+rVV10 relaxation in VASP, 6 runs (100 atoms): 651 to 1,660 s each on 16 vCPUs (AMD EPYC, Intel Xeon).", "r²SCAN response to a field in VASP, 4 runs (100 atoms): 1,542 to 2,703 s each on 16 vCPUs (AMD EPYC).", "r²SCAN+rVV10 force constants in VASP, 4 runs (100 atoms): 620 to 738 s each on 16 vCPUs (AMD EPYC, Intel Xeon).", "r²SCAN+rVV10 elastic constants in VASP, 6 runs (100 atoms): 554 to 1,279 s each on 16 vCPUs (AMD EPYC).", "HSE06 levels in VASP, 4 runs (100 atoms): 169 to 247 s each on 16 vCPUs (AMD EPYC, Intel Xeon).", "r²SCAN optical spectrum in VASP, 4 runs (100 atoms): 412 to 584 s each on 16 vCPUs (AMD EPYC, Intel Xeon)."]}